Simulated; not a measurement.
{"formula": "RuSbS", "space_group": "P2_1/c", "property": "point defect", "of": {"defect": "As on S's site"}, "method": {"name": "HSE06 supercell at one k-point, with the atoms held where r²SCAN left them after a search in PBEsol, and corrected for its size", "program": "VASP 6.6.1, with our DFT code for the band gap and the permittivities, and pydefect 0.10.1 for the correction"}, "notes": ["Charges from +1 to −1 were calculated, in a supercell of 72 atoms whose images lie 11.7 Å apart. There, at one mean-value k-point, away from Γ, VASP relaxed eight defect structures with PBEsol, and then, with r²SCAN, the best at each charge that the defect held. A relaxation stops, often at its first step in the second functional, once it is predicted to gain under 4 meV more in the first or 8 meV in the second, and that gain is counted. One that runs out of steps may have up to 50 meV left. The size correction (after Kumagai and Oba) uses a static permittivity of 26 to 28 by axis.", "VASP then ran HSE06 on three of the defect's structures and on the perfect cell, with the atoms held. Those are the states that were stable in r²SCAN or might become so, and the hybrid hasn't tested any other charge. The valence-band top is the perfect cell's highest level, moved by r²SCAN's step from its k-point to the true top, and the gap of 1.5 eV is HSE06's by our DFT code. These values leave out spin–orbit coupling, which hardly changes the ground state's gap.", "This method has missed carriers that trap themselves on low-spin Co in its oxides, so it may miss one on Ru here, and a level near a band edge may in truth be deeper.", "Only the nearest neighbours are listed, so longer bonds may be left out."], "caution": "Some of these results are doubtful; see the notes after them.", "values": {"host_band_gap_eV": 1.54, "stable_charges": [0, -1], "further_charges_may_be_stable": true, "transition_levels": [{"charges": "0/-1", "above_valence_band_eV": null, "below_conduction_band_eV": null}]}, "structure": {"cell": {"a": 6.221, "b": 6.158, "c": 6.232, "beta": 111.59}, "sites": [["Ru", "4e", 0.204, 0.0124, 0.1974], ["Sb", "4e", 0.3506, 0.6287, 0.1291], ["S", "4e", 0.1471, 0.1321, 0.8204]], "relaxed_in": "r²SCAN", "starting_structure": "a calculated one from the Materials Project"}, "ground_state": {"method": "r²SCAN", "program": "our DFT code", "energy_above_hull_meV_per_atom": 0, "magnetic_order": "none"}, "repeats": [{"of": "the study of a defect in HSE06", "report": ["Where the record gives no value, any figure that this repeat has for it isn't a value either.", "Our DFT code repeated one HSE06 run for each charge that counts, on the structure that was picked from VASP's runs, with its own PAW files. Counting from the valence-band top, it has (+1/0) at 0.06 eV (0.06 eV); (0/−1) at 0.24 eV (0.24 eV). VASP's values are in brackets. The gap, the step from the supercell's k-point to the true valence-band top and the permittivity weren't repeated. Our DFT code's orbitals weren't examined, so VASP's runs decide which states count."], "run_times": {"this_calculation": ["Our DFT code, HSE06 single point, 4 runs (72 atoms, 1 k-point): from 2.0 min to 7.7 min (spin-polarised) on 16 vCPUs (Intel Xeon), summing to 16 min.", "pydefect, finite-size charge corrections, 2 runs: 2 s each on 4 vCPUs (AMD EPYC).", "Our DFT code, r²SCAN single point with band energies (12 atoms, 96 k-points, bands at 26 k-points): 31 s on 4 vCPUs (Intel Xeon).", "Together these used 4.3 vCPU-hours."]}}], "notes_on_the_results": {"notes": ["A carrier is widely spread in the hybrid. In so small a cell its exchange with itself and the size correction then make its level too deep, so that isn't settled. In our tests such acceptors came out 0.15 to 0.35 eV deeper than measured.", "A charge of +1 isn't counted, since its last carriers are probably the band's own, which only so small a cell holds near the defect.", "As the Fermi level rises through the gap, the defect's charge seems to go from +1 to 0, then −1. (+1/0) isn't settled, and came out 0.06 eV above the valence-band top and 1.48 eV below the conduction-band bottom. (0/−1) isn't settled, and came out 0.24 eV above the valence-band top and 1.30 eV below the conduction-band bottom.", "Counting from the valence-band top, the study from r²SCAN's energies, in the same gap, has (0/−1) at 0.07 eV.", "At a charge of −1, it has 3 Ru at 2.44 Å and 1 Sb at 2.62 Å, where S had 3 Ru at 2.32 to 2.39 Å and 1 Sb at 2.59 Å. At a charge of 0, with one unpaired electron and 36% of the atoms' spin on one Ru, it has 3 Ru at 2.41 to 2.44 Å and 1 Sb at 2.61 Å, where S had 3 Ru at 2.32 to 2.39 Å and 1 Sb at 2.59 Å. At a charge of +1, it has 3 Ru at 2.40 to 2.46 Å and 1 Sb at 2.60 Å, where S had 3 Ru at 2.32 to 2.39 Å and 1 Sb at 2.59 Å.", "At a charge of +1 and 0 a carrier has a wide orbital, which in so small a cell gains up to 0.10 eV too much by exchange with itself, so it may be bound that much less.", "The remaining notes are on the crystal's structure and ground state.", "Without spin–orbit coupling, a narrow gap in r²SCAN of a compound of Sb, Te, Hg or Tl can be too wide as well as too narrow."], "on_the_method": {"known_error": "Only two deep acceptors' levels were checked, which were 0.06 and 0.13 eV deeper than measured."}}, "run_times": {"this_property": ["Our DFT code, r²SCAN single point (12 atoms, 40 k-points): 8 s on 4 vCPUs (Intel Xeon).", "Our DFT code, HSE06 single point with band energies (12 atoms, 72 k-points, bands at 6 k-points): 2.6 min on 16 vCPUs (Intel Xeon).", "Our DFT code, r²SCAN single point with band energies (12 atoms, 96 k-points, bands at 4 k-points): 9 s on 4 vCPUs (Intel Xeon).", "Our DFT code, r²SCAN DFPT Γ-point phonons, permittivity and Born charges with their ground state (12 atoms, 5×5×5 k-mesh, further k-points of its own for the field's response): 84 s on 16 vCPUs (AMD EPYC).", "pydefect, finite-size charge corrections, 10 runs: 2 to 3 s each on 4 vCPUs (AMD EPYC), summing to 24 s.", "Its runs, timed or not, include those on the perfect crystal, and the semilocal search for the defect's structures."]}}